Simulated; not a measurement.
{"formula": "Sr2PdAu", "space_group": "P2_1/m", "property": "orbital make-up of the electronic states", "method": {"name": "r²SCAN, with Löwdin's projections of the states", "program": "our DFT code", "known_error": "In our tests on 61 crystals, our DFT code and VASP agreed within 0.05 eV on a centre and 1 point on a share nine times in ten, but another choice of orbitals often changes a share by 10 to 60% of itself, and typically moves a centre by 0.1 eV, or by 0.3 for an early metal's d and 0.7 for a metal's p."}, "notes": ["Our DFT code projects the states on free atoms' orbitals, made orthogonal by Löwdin's method, and our own script averages over energy, so counts and shares are approximate.", "A shell's centre is the mean energy of the middle 80% of its filled states, over all its element's atoms, and its marks are the means around their 10% and 90% points. Its count includes its share of the bonds, so a formally empty shell has one too.", "Energies are from the Fermi level, and states are counted down to −12 eV. A shell may have gaps between its marks, so its centre is a mean and needn't be a level. Weight in a distant band can pull a mark far out, and the centre too.", "Densities of states are of both spins, and are converged to about 5%, except beside narrow peaks and in dips. Those at the Fermi level are averaged over about 0.1 eV, so beside a steep edge they take in its tail.", "The empty d shell of Sr is projected on for the shares, and not for the counts.", "The d shell of Sr is wide enough to take in part of the neighbours' states, so its weight at the Fermi level can be too high.", "These states are calculated without spin–orbit coupling, which would split Au 5d."], "caution": "Some of these results are doubtful; see the notes after them.", "structure": {"cell": {"a": 6.139, "b": 4.607, "c": 8.57, "beta": 110.42}, "sites": [["Sr", "2e", 0.2202, 0.25, 0.4326], ["Sr", "2e", 0.2242, 0.25, 0.9288], ["Pd", "2e", 0.6431, 0.25, 0.285], ["Au", "2e", 0.6494, 0.25, 0.7864]], "relaxed_in": "r²SCAN", "starting_structure": "a calculated one from the Alexandria database"}, "values": {"filled_shells": {"Pd 4d": {"electrons_per_atom": 9.7, "centre_eV": -2.52, "lower_mark_eV": -3.5, "upper_mark_eV": -2.1}, "Au 5d": {"electrons_per_atom": 9.8, "centre_eV": -4.79, "lower_mark_eV": -5.0, "upper_mark_eV": -4.0}}, "states_at_the_fermi_level_per_eV_per_atom": 0.39, "mean_states_per_eV_per_atom_in_ranges_from_the_fermi_level": {"−1.5 to 0 eV": 0.33, "−0.3 to 0 eV": 0.38, "0 to 0.3 eV": 0.43, "0 to 1.5 eV": 0.7}, "shares_at_the_fermi_level_percent": {"Sr 4d": 50, "Pd 4d": 6, "Au 5d": 2, "the rest": 43}, "states_at_the_fermi_level_per_eV_per_atom_of_its_element": {"Sr 4d": 0.39, "Pd 4d": 0.087, "Au 5d": 0.031}}, "ground_state": {"method": "r²SCAN", "program": "our DFT code", "energy_above_hull_meV_per_atom": 0, "magnetic_order": "none"}, "notes_on_the_results": {"notes": ["Within 1.5 eV of the Fermi level the density of states, per eV and atom and averaged over about 0.1 eV, is highest (1.16) at +1.30 eV. Within 1.5 eV of the Fermi level it is lowest (0.12) at −0.90 eV.", "The rest of the states lies in shells that aren't named, such as most elements' outer s, or in no orbital, as between the atoms. At the Fermi level it is so large that the named shells are a poor description. Most metals' empty p shells aren't projected on, so their neighbours' counts and shares take in part of that weight."]}, "run_times": {"this_property": ["Our DFT code, r²SCAN single point with density of states, 2 runs (8 atoms, 240 k-points, 1,344-point k-mesh for the density of states): 30 to 38 s each on 16 vCPUs (AMD EPYC).", "Of these, the runs added for the analysis of the shells (methods run: r²SCAN) used 10 vCPU-minutes.", "Of these, the runs added for the analysis of the Fermi level (methods run: r²SCAN) used 8.0 vCPU-minutes.", "A calculation may also rest on runs that weren't added for it."]}}